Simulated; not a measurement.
{"formula": "RbKCuCl4", "space_group": "P2_1/m", "property": "band gap", "method": {"name": "HSE06, without phonons or spin–orbit coupling", "program": "dft", "known_error": "In our tests on 44 magnetic insulators of 3d metals, HSE06 missed the measured gap, mostly an edge of absorption, by 0.7 eV on average, and was usually too wide."}, "notes": ["Whether the gap is direct is judged in the zone of the magnetic cell, which is twice as large as the crystal's primitive cell and folds its bands.", "The remaining notes are on the crystal's structure and ground state.", "r²SCAN+rVV10 can choose the wrong magnetic order, or give one to a crystal that really has none."], "values": {"band_gap_eV": 2.45, "gap_type": "indirect, but nearly direct", "least_direct_gap_eV": 2.46, "sizes_of_the_largest_moments_within_atomic_spheres_μB": {"Cu": 0.67}}, "structure": {"cell": {"a": 6.655, "b": 6.625, "c": 9.245, "beta": 109.97}, "sites": [["Rb", "2e", 0.1795, 0.25, 0.4083], ["K", "2e", 0.2922, 0.25, 0.9636], ["Cu", "2e", 0.6928, 0.25, 0.7853], ["Cl", "2e", 0.8693, 0.25, 0.0476], ["Cl", "2e", 0.9223, 0.25, 0.6533], ["Cl", "4f", 0.5342, 0.0031, 0.273]], "relaxed_in": "r²SCAN+rVV10", "starting_structure": "a calculated one from the Alexandria database"}, "ground_state": {"method": "r²SCAN+rVV10", "program": "dft", "energy_above_hull_meV_per_atom": 50, "band_gap_eV": 0.47, "magnetic_order": "antiferromagnetic"}, "run_times": {"this_property": ["HSE06 single point with band energies (28 atoms, 12 k-points, bands at 7 k-points, spin-polarised): 98 s on 32 vCPUs (Intel Xeon)."]}}